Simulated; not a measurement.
{"formula": "HfTiS4", "space_group": "C2/m", "property": "lattice thermal conductivity", "of": {"temperature_K": 600}, "method": {"name": "the phonons' Boltzmann equation with three-phonon, four-phonon and isotope scattering, and wave-like tunnelling between branches, on forces from r²SCAN+rVV10", "program": "The DFT code, phono3py 4.13 and FourPhonon 1.3, with our own scripts for the force constants", "known_error": "In our tests near 300 K, some in PBEsol, crystals that were too anharmonic for this method or had imaginary modes came out at 0.3 to 4 times the measured value."}, "notes": ["Hf and Ti are ordered here on sites with like surroundings, over which a real sample may mix them at random. The conductivity is the ordered model's. Scattering by disorder is left out, so the disordered alloy's may be several times lower, above all where it mixes unlike masses.", "An element's sites are numbered in the order in which the structure lists them.", "Wavevectors q are in the reciprocal axes of the conventional cell.", "The values leave out spin–orbit coupling."], "caution": "Some of these results are doubtful; see the notes after them.", "structure": {"cell": {"a": 13.117, "b": 3.528, "c": 6.107, "beta": 117.63}, "sites": [["Hf", "2a", 0, 0, 0], ["Ti", "2d", 0, 0.5, 0.5], ["S", "4i", 0.1209, 0, 0.7768], ["S", "4i", 0.3764, 0, 0.6996]], "relaxed_in": "r²SCAN+rVV10", "starting_structure": "a calculated one from the Alexandria database"}, "values": {"conductivity_W_per_m_K": null}, "ground_state": {"method": "r²SCAN+rVV10", "program": "dft", "energy_above_hull_meV_per_atom": 18, "magnetic_order": "none"}, "notes_on_the_results": {"notes": ["The conductivity isn't settled, since at 600 K the calculated widths of its phonons are on average 16.2% of their frequencies, counting none as over 100%, and we trust this perturbation theory only up to 8%. The fitted force constants give no imaginary phonon.", "The solution itself came to 1.79 W/(m K), as a mean over directions. That and the figures below may be far off, and count as no values. In our tests, crystals that were too anharmonic mostly came out at 0.4 to 0.9 times their measured conductivities, but CuI at 4 times. The force constants were fitted to the forces in 244 randomly displaced supercells, with Born charges found by perturbation theory with r²SCAN.", "By direction, the solution came to 1.00 W/(m K) along a, 2.81 along b and 1.83 along c, and its principal values are 0.74, 1.83 and 2.81. The lowest lies 2° from the normal to b and c. The lowest isn't settled, since much of it is tunnelling between modes, which this method overestimates across weakly bound layers or chains.", "The heat capacity is 1.93 MJ/(m³ K). In displacements as large as classical thermal motion's, the cubic forces are 24% of the harmonic ones. The strongest bonds set that figure, which says little of a loosely held atom. Over all the modes, most of which carry little heat, the phonons' widths are on average 16.2% of their frequencies. Four-phonon collisions make 23% of the scattering of those that carry the heat.", "Half of the heat is carried by phonons below 40 cm⁻¹, and nine tenths below 135, in a spectrum that reaches 367. Half is carried by free paths of over 19 nm, in modes that hold 0.76% of the heat capacity. Half is carried by phonons that are faster than 2.9 km/s, and half by those that live longer than 5.9 ps. These medians follow whichever modes still carry the heat, so more scattering can raise them.", "By frequency, in steps of 20 cm⁻¹ from zero, the shares of the heat are 15, 36, 15, 8, 7, 6, 3, 2, 2 and 1%, with 4% above 200. By branch, counted from the lowest at each wavevector, the first 6 carry 24, 21, 28, 12, 6 and 2%, and the other 12 together 5%.", "These are the 8 modes with the largest shares of the heat on this mesh of 2,090 wavevectors, each with its number of equivalent wavevectors, its frequency, speed and lifetime, and their joint share: branch 3 at q = (0, 0, 1/11), ×2, 28 cm⁻¹, 5.5 km/s, 26 ps, 3.4%; branch 3 at q = (1/5, 0, −1/11), ×2, 29 cm⁻¹, 5.5 km/s, 21 ps, 2.7%; branch 2 at q = (1/5, 1/19, 0), ×4, 19 cm⁻¹, 3.0 km/s, 34 ps, 2.2%; branch 3 at q = (1/5, 1/19, 0), ×4, 30 cm⁻¹, 5.2 km/s, 11 ps, 2.1%; branch 2 at q = (0, 1/19, 0), ×2, 17 cm⁻¹, 3.4 km/s, 46 ps, 2.1%; branch 1 at q = (1/5, 0, −1/11), ×2, 12 cm⁻¹, 2.3 km/s, 69 ps, 1.6%; branch 1 at q = (1/5, 1/19, 0), ×4, 18 cm⁻¹, 2.5 km/s, 34 ps, 1.5%; branch 3 at q = (1/5, 0, 1/11), ×2, 31 cm⁻¹, 4.5 km/s, 24 ps, 1.5%. The modes nearest Γ also stand for the longer waves that the mesh misses, so their shares, and those of the lowest frequencies, depend on the mesh. The four-phonon rates are sampled at random, so the lifetime and share of a mode that is scattered mostly that way can be far off.", "It would be 34% higher without four-phonon scattering, the same with one isotope of each element, and 2% lower by relaxation times, which treat every collision as resisting the flow. Tunnelling between modes gives 20% of it, or 0.36 W/(m K), which is left out of the shares of the heat above. Our own correction for the longest sound waves, which phono3py's mesh samples poorly, gives 9% of the conductivity. In grains of 100 nm, whose walls scatter every phonon, it is 1.46 W/(m K), or 82% as much. That includes 0.36 W/(m K) of tunnelling, which was calculated again with the walls' scattering added to the modes' widths. Of the heat in those grains, tunnelling aside, half is carried below 49 cm⁻¹ and nine tenths below 156, and the lowest three branches carry 67%. Tunnelling isn't calculated again for the mean values without four-phonon scattering and with one isotope of each element, but is held at 0.36 W/(m K).", "By the fitted force constants, the lowest optical mode at Γ is 47 cm⁻¹, moving the atoms mostly along b, with 81% of its kinetic energy on Ti and 15% on S (14% on S1); and the lowest mode of the waves that double the cell, at the zone-boundary point q = (1, 0, 0), is 26 cm⁻¹, moving the atoms mostly along b, with 40% of its kinetic energy on Hf, 39% on Ti and 20% on S (14% on S2). Under 40 cm⁻¹ the fit can be off by tens of cm⁻¹, and can hide a weak instability. A mode can be low because its atoms are heavy, so these shares needn't show which atom is held most loosely.", "At 600 K its phonons are strongly damped. Heat then also shifts their frequencies, which is left out, and can change the value by a third or more.", "A separate calculation of its harmonic spectrum, by frozen waves, found no imaginary mode at its own wavevectors.", "The remaining notes are on the crystal's structure and ground state.", "At its size, the gap in r²SCAN+rVV10 is typically 20 to 40% too narrow, by our tests, and can be under half the real one."]}, "run_times": {"this_property": ["Drawing of randomly displaced supercells: 1 s on 4 vCPUs (AMD EPYC).", "r²SCAN+rVV10 single point, 140 runs: from 7 s (18 atoms, 12 k-points) to 26 s (30 atoms, 9 k-points) on 4 vCPUs (AMD EPYC), summing to 35 min.", "r²SCAN+rVV10 single point, 108 runs: from 6 s (30 atoms, 10 k-points) to 17 s (30 atoms, 32 k-points) on 16 vCPUs (AMD EPYC), summing to 16 min.", "r²SCAN DFPT permittivity and Born charges with their ground state (6 atoms, 288 k-points, 1,296-point k-mesh for the density and further k-points of its own for the field's response): 64 s on 16 vCPUs (AMD EPYC).", "phono3py and FourPhonon, phonon Boltzmann transport with three-phonon scattering and randomly sampled four-phonon processes, after a fit of force constants to given forces (6 atoms, 2,090 three-phonon q-points): 5.1 min on 16 vCPUs (AMD EPYC).", "Together these used 8.2 vCPU-hours."]}}